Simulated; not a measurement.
{"formula": "CuCoS4", "space_group": "P2_1/c", "property": "orbital make-up of the electronic states", "method": {"name": "r²SCAN, with Löwdin's projections of the states", "program": "our DFT code", "known_error": "In our tests on 61 crystals, our DFT code and VASP agreed within 0.05 eV on a centre and 1 point on a share nine times in ten, but another choice of orbitals often changes a share by 10 to 60% of itself, and typically moves a centre by 0.1 eV, or by 0.3 for an early metal's d and 0.7 for a metal's p."}, "notes": ["Our DFT code projects the states on free atoms' orbitals, made orthogonal by Löwdin's method, and our own script averages over energy, so counts and shares are approximate.", "A shell's centre is the mean energy of the middle 80% of its filled states, over all its element's atoms, and its marks are the means around their 10% and 90% points. Its count includes its share of the bonds, so a formally empty shell has one too.", "Energies are from the Fermi level, and states are counted down to −12 eV, or −17 for S 3p. A shell may have gaps between its marks, so its centre is a mean and needn't be a level. Weight in a distant band can pull a mark far out, and the centre too.", "Densities of states are of both spins, and are converged to about 5%, except beside narrow peaks and in dips. Those at the Fermi level are averaged over about 0.1 eV, so beside a steep edge they take in its tail.", "The rest of the states lies in shells that aren't named, such as most elements' outer s, or in no orbital, as between the atoms. Most metals' empty p shells aren't projected on, so their neighbours' counts and shares take in part of that weight.", "The remaining notes are on the crystal's structure and ground state.", "Without a U, r²SCAN can turn an insulating sulfide or selenide with moments into a metal, as r²SCAN did GaV₄S₈ in our tests, though most such metals had no gap in HSE06 either.", "r²SCAN can give a metal moments that are too large, or that the real one lacks, and can choose the wrong order."], "caution": "The crystal's structure or ground state is in some doubt; see the notes after the results.", "structure": {"cell": {"a": 5.747, "b": 5.586, "c": 5.602, "beta": 91.03}, "sites": [["Cu", "2a", 0, 0, 0], ["Co", "2d", 0.5, 0, 0.5], ["S", "4e", 0.1129, 0.0987, 0.3998], ["S", "4e", 0.4083, 0.6153, 0.3843]], "relaxed_in": "r²SCAN", "starting_structure": "a calculated one from the Materials Project"}, "values": {"filled_shells": {"Cu 3d": {"electrons_per_atom": 9.6, "centre_eV": -2.69, "lower_mark_eV": -4.4, "upper_mark_eV": -1.2}, "Co 3d": {"electrons_per_atom": 7.7, "centre_eV": -2.21, "lower_mark_eV": -4.7, "upper_mark_eV": -0.9}, "S 3p": {"electrons_per_atom": 4.4, "centre_eV": -4.91, "lower_mark_eV": -8.3, "upper_mark_eV": -1.6}}, "states_at_the_fermi_level_per_eV_per_atom": 0.33, "mean_states_per_eV_per_atom_in_ranges_from_the_fermi_level": {"−1.5 to 0 eV": 0.49, "−0.3 to 0 eV": 0.37, "0 to 0.3 eV": 0.37, "0 to 1.5 eV": 0.34}, "shares_at_the_fermi_level_percent": {"S 3p": 48, "Co 3d": 31, "Cu 3d": 15, "the rest": 6}, "states_at_the_fermi_level_per_eV_per_atom_of_its_element": {"Cu 3d": 0.3, "Co 3d": 0.61, "S 3p": 0.24}}, "ground_state": {"method": "r²SCAN", "program": "our DFT code", "energy_above_hull_meV_per_atom": 35, "magnetic_order": "ferromagnetic", "kind_of_order_is_decided_in_this_method": false}, "notes_on_the_results": {"notes": ["Within 1.5 eV of the Fermi level the density of states, per eV and atom and averaged over about 0.1 eV, is highest (0.78) at −0.85 eV. It stays above half of that from −1.13 to −0.18 eV. Within 1.5 eV of the Fermi level it is lowest (0.12) at −1.25 eV.", "The remaining notes are on the crystal's structure and ground state.", "The magnetic order is undecided, since the lowest states are too close to rank with confidence."]}, "run_times": {"this_property": ["Our DFT code, r²SCAN single point with density of states (12 atoms, 294 k-points, 12×12×12 k-mesh for the density of states, spin-polarised): 98 s on 16 vCPUs (AMD EPYC)."]}}